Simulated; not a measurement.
{"series": "added I (1/2 for each (1×1) cell), on bare bcc (110) faces of the class: metal", "what_changes": "the material, and with it the slab's cell and thickness", "about": "These values are gathered from the members' own records, and the series may have further members that aren't given here. A pair of members is compared in the methods that have both. The methods disagree on it if two put it in opposite orders, each by more than any stated margin, and it's otherwise too close to tell if one is within that margin. Signs are counted likewise. A percentage is null where the mean size is within the margin. Agreement between methods doesn't show that they're right.", "quantities": [{"quantity": "the mean energy of 1/2 I₂(g) → I(surface), in eV", "methods_and_checks": ["r²SCAN+rVV10, on the lowest structures that a search on learned potentials and DFT's relaxations found. A mean or a change counts from the starting surface. RPBE and rev-vdW-DF2 are single points on the r²SCAN+rVV10 structures and lattice, and of those only rev-vdW-DF2 has dispersion. The cell keeps the untreated lattice, so a modified layer can be strained. Energies have no zero-point, thermal or spin–orbit terms, and none is a barrier. Against measurements, r²SCAN+rVV10 overbound atoms on metals by a mean 12% of their bonds (28% for halogens), where RPBE erred by 5%, and its shifts of levels were off by 38%. Both missed our marks."], "members": [{"member": "bare Nb(110), at 6.5 per nm²", "note": "The added atoms lie on the surface, and break none of its back bonds.", "r²SCAN+rVV10": -2.94, "RPBE": -2.07, "rev-vdW-DF2": -2.66}, {"member": "bare W(110), at 7.1 per nm²", "note": "The added atoms lie on the surface, and break none of its back bonds.", "r²SCAN+rVV10": -2.3, "RPBE": -1.45, "rev-vdW-DF2": -2.1}], "agreement": {"margin": 0.03, "all methods": {"on_each_member's_sign": {"agree": 2, "disagree": 0}, "on_each_pair's_order": {"agree": 1, "disagree": 0}}, "RPBE against r²SCAN+rVV10": {"on_each_member's_sign": {"agree": 2, "disagree": 0}, "on_each_pair's_order": {"agree": 1, "disagree": 0}, "mean_difference": 0.86, "mean_absolute_difference_as_percent_of_the_mean_size": 32.8, "mean_absolute_difference_in_changes_between_members_as_percent_of_their_mean_size": 3.1}, "rev-vdW-DF2 against r²SCAN+rVV10": {"on_each_member's_sign": {"agree": 2, "disagree": 0}, "on_each_pair's_order": {"agree": 1, "disagree": 0}, "mean_difference": 0.24, "mean_absolute_difference_as_percent_of_the_mean_size": 9.2, "mean_absolute_difference_in_changes_between_members_as_percent_of_their_mean_size": 12.5}}}, {"quantity": "the change of the work function, in eV", "methods_and_checks": ["r²SCAN+rVV10, on the lowest structures that a search on learned potentials and DFT's relaxations found. A mean or a change counts from the starting surface. RPBE and rev-vdW-DF2 are single points on the r²SCAN+rVV10 structures and lattice, and of those only rev-vdW-DF2 has dispersion. The cell keeps the untreated lattice, so a modified layer can be strained. Energies have no zero-point, thermal or spin–orbit terms, and none is a barrier. Against measurements, r²SCAN+rVV10 overbound atoms on metals by a mean 12% of their bonds (28% for halogens), where RPBE erred by 5%, and its shifts of levels were off by 38%. Both missed our marks."], "members": [{"member": "bare Nb(110), at 6.5 per nm²", "r²SCAN+rVV10": -0.83, "RPBE": -0.73, "rev-vdW-DF2": -0.75}, {"member": "bare W(110), at 7.1 per nm²", "r²SCAN+rVV10": -1.01, "RPBE": -0.96, "rev-vdW-DF2": -0.99}], "agreement": {"margin": 0.03, "all methods": {"on_each_member's_sign": {"agree": 2, "disagree": 0}, "on_each_pair's_order": {"agree": 1, "disagree": 0}}, "RPBE against r²SCAN+rVV10": {"on_each_member's_sign": {"agree": 2, "disagree": 0}, "on_each_pair's_order": {"agree": 1, "disagree": 0}, "mean_difference": 0.075, "mean_absolute_difference_as_percent_of_the_mean_size": 8.2, "mean_absolute_difference_in_changes_between_members_as_percent_of_their_mean_size": 27.8}, "rev-vdW-DF2 against r²SCAN+rVV10": {"on_each_member's_sign": {"agree": 2, "disagree": 0}, "on_each_pair's_order": {"agree": 1, "disagree": 0}, "mean_difference": 0.05, "mean_absolute_difference_as_percent_of_the_mean_size": 5.4, "mean_absolute_difference_in_changes_between_members_as_percent_of_their_mean_size": 33.3}}}]}